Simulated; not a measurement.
{"formula": "ScAlN2", "space_group": "Pmc2_1", "property": "band gap's change with temperature", "method": {"name": "the non-adiabatic theory of Allen, Heine and Cardona, with r²SCAN's electrons and harmonic phonons from displaced atoms in a supercell, and a learned potential's thermal expansion", "program": "VASP 6.6.1, with our DFT code for the Born charges, the electronic permittivity and the expansion's effect on the gap; UPET 0.3.1 for the learned potentials; phonopy 4.13.0 to test the phonons; and our own scripts for the force constants, the longest polar waves, Fröhlich's estimate and the expansion", "known_error": "In our tests on tetrahedral group IV, III–V and II–VI semiconductors, 12 slopes near 300 K were typically 12% off measurement, mostly too gentle, and 15 zero-point shifts 40% off (most against the values in Miglio et al., arXiv:2011.12765), mostly too large in size, but other crystals may err far more: in LiH the method missed nearly all of the gap's measured fall from 0 to 300 K."}, "notes": ["Each shift, and each change of the cell, is from the static crystal, whose atoms are at rest. A band edge's shift is positive upward in energy. The edges' wave vectors are the ground state's, and a real or warm crystal may order its valleys otherwise. Excitons, spin–orbit coupling and the phonons' anharmonicity are left out.", "The thermal expansion is by the quasi-harmonic approximation to first order, in the learned potential PET-MAD, on a structure that the potential relaxed and DFT didn't. Its strains are put on the cell that is given, and DFT gives their effect on the gap.", "Such potentials' expansions are typically 10 to 20% off measurement, and sometimes far more, and they often err on which axis expands more.", "The phonons were calculated in one supercell, of 96 atoms and with one wave vector for its electrons, and interpolated to a mesh of 28×16×18, with a correction for longer polar waves.", "A broadening of the levels by 20 meV leaves the polar phonons' part of the slope unsure by about 20%, and usually too steep.", "The interpolation has the atoms' dipoles but not their quadrupoles, which overstates the piezoelectric coupling to sound, and can steepen the gap's fall by a few hundredths of a meV/K.", "Fröhlich's binding, αħω, is what the field of the polar phonons alone would give a carrier at its band edge, and is only for comparison. Its mass is the square of the mean of √m over directions and over the edge's bands, a polar phonon's energy from the edge.", "A band edge's k is in the reciprocal vectors of the cell that is given.", "The gap at 300 K is the ground state's gap plus the shift, so it has that gap's error.", "The remaining notes are on the crystal's structure and ground state.", "The gap in r²SCAN is typically 20 to 30% too narrow, by our tests."], "caution": "Some of these results are doubtful; see the notes after them.", "structure": {"cell": {"a": 3.323, "b": 5.904, "c": 4.952}, "sites": [["Sc", "2a", 0, 0.1755, 0], ["Al", "2b", 0.5, 0.3403, 0.4814], ["N", "2a", 0, 0.1831, 0.5643], ["N", "2b", 0.5, 0.3594, 0.1015]], "relaxed_in": "r²SCAN", "starting_structure": "an ordered model of a disordered alloy, made by putting other elements into a structure from the Materials Project or the Crystallography Open Database and relaxing it with the learned potential PET-OMat"}, "values": {"slope_at_300_K_meV_per_K": -0.4, "zero_point_shift_meV": -330, "shift_at_300_K_meV": -399, "change_from_0_to_300_K_meV": -69, "band_gap_at_300_K_in_r²SCAN_eV": 3.02, "by_vibrations_at_a_fixed_lattice": {"slope_at_300_K_meV_per_K": -0.38, "zero_point_shift_meV": -318, "shift_at_300_K_meV": -384}, "by_thermal_expansion": {"slope_at_300_K_meV_per_K": -0.02, "zero_point_shift_meV": -13, "shift_at_300_K_meV": -15}, "valence_edge_at_a_fixed_lattice": {"at": "the zone-boundary point k = (0.5, 0.5, 0)", "slope_at_300_K_meV_per_K": 0.16, "zero_point_shift_meV": 140, "shift_at_300_K_meV": 168}, "conduction_edge_at_a_fixed_lattice": {"at": "the zone-boundary point k = (0.5, 0.5, 0)", "slope_at_300_K_meV_per_K": -0.22, "zero_point_shift_meV": -177, "shift_at_300_K_meV": -216}, "frohlich_coupling": {"hole": 1.4, "electron": 1.8}, "frohlich_binding_meV": {"hole": 131, "electron": 169}, "frohlich_mass_m_e": {"hole": 1.4, "electron": 2.3}, "mean_electronic_permittivity": 5.4, "mean_static_permittivity": 11.7, "mean_polar_phonon_meV": 93, "mean_phonon_meV": 56, "rms_displacement_along_one_axis_pm": {"N": {"0 K": 5.2, "300 K": 7.0}, "Al": {"0 K": 4.4, "300 K": 6.4}, "Sc": {"0 K": 4.0, "300 K": 6.6}}, "volume_change_in_a_learned_potential_percent": {"0 K": 0.76, "300 K": 0.87}, "axes_change_at_300_K_in_a_learned_potential_percent": {"a": 0.31, "b": 0.37, "c": 0.18}}, "ground_state": {"method": "r²SCAN", "program": "our DFT code", "energy_above_hull_meV_per_atom": 197, "band_gap_eV": 3.42, "magnetic_order": "none"}, "notes_on_the_results": {"notes": ["The crystal distorts, or has imaginary modes at rest or under a slight strain, in the learned potential PET-OMAD, which relaxes the structure in place of DFT.", "A second learned potential, PET-OMat, gives its own expansion, likewise of a structure that it relaxed, which moves the gap by −12 meV at 0 K and −13 meV at 300 K, with a slope of −0.016 meV/K.", "Halving that mesh moves the shifts at 0 and 300 K by 1 and 13 meV, and the slope by 0.03 meV/K.", "In VASP's runs for the vibrations, the gap between the wave vectors of the ground state's edges is 3.39 eV before any shift.", "The remaining notes are on the crystal's structure and ground state.", "Another structure of this formula, one from the Materials Project in space group Pna2_1, lies 20 meV per atom below the crystal."]}, "run_times": {"this_property": ["Our DFT code, r²SCAN single point, 8 runs (8 atoms): from 6 s (90 k-points) to 10 s (400 k-points) on 4 vCPUs, summing to 68 s.", "Our DFT code, r²SCAN DFPT permittivity and Born charges with their ground state (8 atoms, 90 k-points, further k-points of its own for the field's response): 16 s on 4 vCPUs (AMD EPYC).", "The learned potential PET-OMAD, relaxation (8 atoms): 8 s on 4 vCPUs (AMD EPYC).", "The learned potential PET-MAD, relaxation, and quasi-harmonic phonons in supercells (8-atom unit cell): 89 s on 4 vCPUs (AMD EPYC).", "Our DFT code, r²SCAN single point with band energies, 11 runs (8 atoms, 90 k-points): from 5 s (bands at 11 k-points) to 9 s (bands at 70 k-points) on 4 vCPUs (AMD EPYC), summing to 78 s.", "The learned potential PET-OMat, relaxation, and quasi-harmonic phonons in supercells (8-atom unit cell): 69 s on 4 vCPUs (AMD EPYC)."]}}